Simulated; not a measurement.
{"formula": "CaMn2PN", "space_group": "Cmcm", "property": "phonon spectrum", "method": {"name": "harmonic phonons by finite displacements in r²SCAN", "program": "The DFT code for the forces and phonopy 4.13 for the interpolation, with our own scripts for the force constants and sums", "known_error": "In our tests of r²SCAN on magnetic insulators, mostly with a U, the highest optical frequency at Γ, without any longitudinal shift, was typically 1% from the measured one and at worst 35% (17 crystals), and the entropy, which lacks the spins' part, up to 22% too low (4)."}, "notes": ["The force constants are from frozen waves at 6 distinct wavevectors, on a superlattice that is at least 7 Å across.", "The LO–TO splitting is from Born charges and ε∞ found by perturbation theory with PBEsol+U, on the crystal as relaxed in PBEsol+U, with a U of 3.9 eV on Mn, so the longitudinal modes and the highest frequency are less sure than the rest.", "The optical frequencies at Γ are without the shift of the longitudinal modes.", "On a superlattice under 10 Å across the displacements may be off by 5% or more, since it has few of the long waves on which they rest.", "The sums over the modes are given whether or not the crystal survives to each temperature, and leave out anharmonicity, thermal expansion and the spins' part.", "An instability between the calculated wavevectors could be missed, as could a weak one to a uniform strain.", "The Debye temperature is that of a Debye spectrum with the same mean frequency, and can lie far from the usual one, which rests on the sound waves.", "The dispersion's lines are in the reciprocal axes of the conventional cell, and run from Γ up to the wave that doubles the primitive cell. A point with * is interpolated, which is least sure for the lowest branches, and can make a real mode imaginary. At ζ = 0 the longitudinal modes have their shift for that direction. On a superlattice under 10 Å across, a low mode with * can be off by half or more, as one was in our test of HfVGe.", "Wavevectors q are in the reciprocal axes of the conventional cell. After ≡ comes the shortest equivalent one.", "The remaining notes are on the crystal's structure and ground state.", "r²SCAN can choose the wrong magnetic order, or give one to a crystal that really has none."], "caution": "The crystal's structure or ground state is in some doubt; see the notes after the results.", "structure": {"cell": {"a": 3.675, "b": 11.211, "c": 7.044}, "sites": [["Ca", "4c", 0, 0.4636, 0.25], ["Mn", "8f", 0, 0.1632, 0.0525], ["P", "4c", 0, 0.7344, 0.25], ["N", "4a", 0, 0, 0]], "relaxed_in": "r²SCAN", "starting_structure": "a calculated one, made by putting other elements into a structure from the Materials Project or the Crystallography Open Database and relaxing it with the learned potential PET-OMat"}, "values": {"has_imaginary_modes": false, "highest_frequency_cm-1": 796, "optical_frequencies_at_gamma_cm-1": [161, 161, 161, 168, 178, 183, 189, 198, 199, 203, 216, 217, 229, 266, 271, 281, 291, 312, 320, 321, 333, 339, 358, 364, 405, 720, 725], "highest_longitudinal_frequency_at_gamma_cm-1": 796, "frequencies_at_zone_boundary_cm-1": {"q = (0, 0, 1/2)": [91, 91, 97, 97, 145, 145, 173, 173, 189, 189, 197, 197, 206, 206, 221, 221, 270, 270, 300, 300, 309, 309, 332, 332, 355, 355, 390, 390, 721, 721], "q = (1, 0, 0) ≡ (0, 1, 0)": [100, 104, 108, 127, 131, 157, 167, 168, 171, 178, 188, 191, 206, 208, 225, 242, 252, 273, 295, 312, 316, 320, 325, 326, 332, 339, 362, 403, 722, 766], "q = (1, 0, 1/2) ≡ (0, 1, 1/2)": [117, 117, 120, 120, 147, 147, 152, 152, 187, 187, 200, 200, 216, 216, 224, 224, 246, 246, 306, 306, 313, 313, 328, 328, 350, 350, 381, 381, 732, 732], "q = (1/2, 1/2, 0)": [129, 133, 148, 154, 169, 171, 171, 175, 187, 190, 196, 200, 204, 228, 233, 238, 259, 260, 289, 301, 319, 335, 343, 345, 347, 360, 367, 384, 727, 729], "q = (1/2, 1/2, 1/2)": [142, 142, 146, 146, 162, 162, 175, 175, 194, 194, 200, 200, 212, 212, 233, 233, 260, 260, 291, 291, 333, 333, 351, 351, 359, 359, 363, 363, 729, 729]}, "dispersion_cm-1": {"(ζ, 0, 0)": {"ζ = 0": [0, 0, 0, 161, 161, 161, 168, 177, 189, 193, 198, 199, 203, 216, 217, 229, 266, 271, 281, 305, 312, 320, 321, 333, 358, 364, 401, 405, 720, 725], "ζ = 1/2*": [135, 138, 140, 160, 161, 169, 170, 174, 183, 193, 196, 204, 211, 218, 239, 239, 253, 264, 289, 301, 325, 327, 345, 346, 346, 359, 368, 385, 727, 729], "ζ = 1": [100, 104, 108, 127, 131, 157, 167, 168, 171, 178, 188, 191, 206, 208, 225, 242, 252, 273, 295, 312, 316, 320, 325, 326, 332, 339, 362, 403, 722, 766]}, "(0, ζ, 0)": {"ζ = 0": [0, 0, 0, 161, 161, 161, 168, 177, 183, 189, 198, 199, 203, 217, 218, 243, 271, 275, 281, 291, 312, 320, 321, 333, 339, 358, 364, 407, 725, 796], "ζ = 1/2*": [52, 63, 76, 143, 158, 165, 166, 168, 173, 187, 188, 195, 207, 221, 228, 244, 253, 278, 286, 293, 314, 320, 323, 335, 336, 349, 363, 405, 723, 781], "ζ = 1": [100, 104, 108, 127, 131, 157, 167, 168, 171, 178, 188, 191, 206, 208, 225, 242, 252, 273, 295, 312, 316, 320, 325, 326, 332, 339, 362, 403, 722, 766]}, "(0, 0, ζ)": {"ζ = 0": [0, 0, 0, 161, 161, 161, 168, 177, 183, 196, 198, 199, 203, 216, 217, 229, 266, 271, 281, 291, 312, 320, 321, 339, 345, 364, 405, 413, 720, 731], "ζ = 1/4*": [47, 50, 76, 130, 138, 167, 180, 184, 185, 196, 197, 198, 200, 209, 213, 226, 262, 278, 290, 293, 307, 318, 325, 337, 348, 361, 398, 403, 720, 727], "ζ = 1/2": [91, 91, 97, 97, 145, 145, 173, 173, 189, 189, 197, 197, 206, 206, 221, 221, 270, 270, 300, 300, 309, 309, 332, 332, 355, 355, 390, 390, 721, 721]}}, "density_of_states": {"bin_width_cm-1": 40, "percent_of_modes": [0, 1, 4, 11, 21, 16, 7, 9, 17, 6, 0, 0, 0, 0, 0, 0, 0, 0, 6, 0]}, "mean_frequency_cm-1": 272, "mean_frequency_by_element_cm-1": {"Ca": 198, "Mn": 217, "P": 279, "N": 449}, "debye_temperature_of_the_mean_frequency_K": 522, "widest_gap_cm-1": 306, "branch_groups": [{"branches": 28, "range_cm-1": [0, 413], "kinetic_energy_percent": {"Mn": 42, "Ca": 21, "P": 21, "N": 15}}, {"branches": 2, "range_cm-1": [719, 796], "kinetic_energy_percent": {"N": 89, "Mn": 11}}], "zero_point_energy_meV_per_atom": 50.6, "vibrational_free_energy_meV_per_atom": {"50 K": 50, "100 K": 49, "200 K": 38, "298 K": 19, "600 K": -81, "1000 K": -271}, "vibrational_entropy_J_per_K_mol_atoms": {"50 K": 0.9, "100 K": 5.2, "200 K": 15.2, "298 K": 23.2, "600 K": 39.1, "1000 K": 51.5}, "isochoric_heat_capacity_J_per_K_mol_atoms": {"50 K": 2.8, "100 K": 10.2, "200 K": 18.3, "298 K": 21.3, "600 K": 23.9, "1000 K": 24.5}, "isochoric_specific_heat_at_298_K_J_per_g_K": 0.546, "mean_on_site_force_constant_N_per_m": {"Ca": 98, "Mn": 185, "P": 153, "N": 197}, "rms_displacement_along_one_axis_at_298_K_Å": {"Ca": 0.08, "Mn": 0.072, "P": 0.074, "N": 0.08}, "rms_displacement_along_one_axis_at_0_K_Å": {"Ca": 0.048, "Mn": 0.041, "P": 0.047, "N": 0.058}, "rms_displacement_by_axis_at_298_K_Å": {"Ca": {"a": 0.08, "b": 0.081, "c": 0.078}, "Mn": {"a": 0.077, "b": 0.068, "c": 0.07}, "P": {"a": 0.071, "b": 0.079, "c": 0.072}, "N": {"a": 0.087, "b": 0.071, "c": 0.08}}}, "ground_state": {"method": "r²SCAN", "program": "dft", "energy_above_hull_meV_per_atom": 0, "magnetic_order": "antiferromagnetic"}, "notes_on_the_results": {"notes": ["The zone's boundary is listed only where a wave doubles the cell. The softest mode there has 60% of its kinetic energy on Mn, 20% on Ca and 14% on P, and moves the atoms mostly along a.", "The forces are those of its calculated antiferromagnetic order at 0 K.", "The remaining notes are on the crystal's structure and ground state.", "Calculated moments can open a gap as narrow as this crystal's in one that is really a metal, as r²SCAN's do in TaSe₂, though a real gap may also be wider."]}, "run_times": {"this_property": ["r²SCAN single point, 48 runs (spin-polarised): from 29 s (10 atoms, 384 k-points) to 2.0 min (20 atoms, 192 k-points) on 16 vCPUs, summing to 52 min.", "PBEsol+U single point, 2 runs (10 atoms, spin-polarised): 16 s (72 k-points) and 29 s (240 k-points) on 4 vCPUs (AMD EPYC).", "PBEsol+U relaxation, 2 runs (10 atoms, 120 k-points, spin-polarised): 18 s (2 steps) and 41 s (7 steps) on 4 vCPUs (AMD EPYC).", "PBEsol+U single point with band energies (10 atoms, 240 k-points, bands at 98 k-points, spin-polarised): 19 s on 16 vCPUs (AMD EPYC).", "PBEsol+U single point with band energies, 2 runs (10 atoms, 240 k-points, spin-polarised): 26 s (bands at 12 k-points) and 28 s (bands at 10 k-points) on 4 vCPUs (AMD EPYC).", "PBEsol+U DFPT permittivity and Born charges with their ground state (10 atoms, 144 k-points, further k-points of its own for the field's response, spin-polarised): 53 s on 16 vCPUs (AMD EPYC).", "phonopy, phonon spectrum and thermal properties from given force constants (10 atoms): 4 s on 4 vCPUs (AMD EPYC).", "phonopy, phonon density of states from given force constants (10 atoms): 2 s on 4 vCPUs (AMD EPYC).", "phonopy, phonon dispersion from given force constants (10 atoms): 2 s on 4 vCPUs (AMD EPYC).", "Together these used 14 vCPU-hours."]}}